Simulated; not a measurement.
{"formula": "RbAmPo2", "space_group": "R-3m", "property": "orbital make-up of the electronic states", "method": {"name": "r²SCAN+rVV10, with Löwdin's projections of the states", "program": "our DFT code", "known_error": "In our tests on 61 crystals, our DFT code and VASP agreed within 0.05 eV on a centre and 1 point on a share nine times in ten, but another choice of orbitals often changes a share by 10 to 60% of itself, and typically moves a centre by 0.1 eV, or by 0.3 for an early metal's d and 0.7 for a metal's p."}, "notes": ["Our DFT code projects the states on free atoms' orbitals, made orthogonal by Löwdin's method, and our own script averages over energy, so counts and shares are approximate.", "A shell's centre is the mean energy of the middle 80% of its filled states, over all its element's atoms, and its marks are the means around their 10% and 90% points. Its count includes its share of the bonds, so a formally empty shell has one too.", "Energies are from the Fermi level, and states are counted down to −12 eV, or −17 for Rb 4p, Am 6d and Po 6p. A shell may have gaps between its marks, so its centre is a mean and needn't be a level. Weight in a distant band can pull a mark far out, and the centre too.", "In reality the 5f states of Am are much changed by spin–orbit coupling and by correlation, which are left out, so their figures are only a rough guide.", "Densities of states are of both spins, and are converged to about 5%, except beside narrow peaks and in dips. Those at the Fermi level are averaged over about 0.1 eV, so beside a steep edge they take in its tail.", "The empty d shell of Rb isn't projected on, though those of Ca, Sr and Ba are. So the other atoms' figures take in part of that weight, and can read up to about a fifth higher than they would beside one of those three.", "The rest of the states lies in shells that aren't named, such as most elements' outer s, or in no orbital, as between the atoms. Most metals' empty p shells aren't projected on, so their neighbours' counts and shares take in part of that weight.", "The d shell of Am is wide enough to take in part of the neighbours' states, so its weight in the filled states and at the Fermi level can be too high.", "These states are calculated without spin–orbit coupling, which would split Po 6p and Rb 4p.", "The remaining notes are on the crystal's structure and ground state.", "Nearly all the compounds of Am and Po from which the hull is built are copies of like elements' compounds, so a missing competing phase is likelier than usual.", "A partly filled 5f shell has several states in r²SCAN, and a calculation can end in one that is up to 0.1 eV per atom above the lowest, with another gap and another ranking of the magnetic orders. In our tests, r²SCAN's volumes for metals with moments on americium ran from 4 to 15% too large. In our tests against measurement, r²SCAN bound trivalent americium too weakly, by about 0.8 eV for each Am atom, and tetravalent by 0.4. So it can make americium divalent where it really isn't.", "The ground state's moments on americium are the spins alone, without the orbital moments that spin–orbit coupling brings. In trivalent americium, the usual kind, the orbital moment cancels the spin, so americium may really have no moment.", "DFT can miss strong correlation in the 5f bands of americium, so the real states at the Fermi level may be quite different.", "r²SCAN+rVV10 can give a metal moments that are too large, or that the real one lacks, and can choose the wrong order."], "caution": "The crystal's structure or ground state is in some doubt; see the notes after the results.", "structure": {"cell": {"a": 4.722, "c": 25.596}, "sites": [["Rb", "3a", 0, 0, 0], ["Am", "3b", 0, 0, 0.5], ["Po", "6c", 0, 0, 0.2352]], "relaxed_in": "r²SCAN+rVV10", "starting_structure": "a guess, made by putting other elements into another crystal's structure, with its cell estimated from like compounds, by learned potentials and a fit to DFT's volumes"}, "values": {"filled_shells": {"Rb 4p": {"electrons_per_atom": 6.0, "centre_eV": -11.33, "lower_mark_eV": -11.7, "upper_mark_eV": -11.2}, "Am 6d": {"electrons_per_atom": 1.9, "centre_eV": -2.95, "lower_mark_eV": -12.1, "upper_mark_eV": -1.0}, "Am 5f": {"electrons_per_atom": 6.6, "centre_eV": -0.63, "lower_mark_eV": -1.2, "upper_mark_eV": -0.3}, "Po 6p": {"electrons_per_atom": 4.6, "centre_eV": -1.58, "lower_mark_eV": -2.7, "upper_mark_eV": -0.7}}, "states_at_the_fermi_level_per_eV_per_atom": 0.84, "mean_states_per_eV_per_atom_in_ranges_from_the_fermi_level": {"−1.5 to 0 eV": 1.99, "−0.3 to 0 eV": 0.77, "0 to 0.3 eV": 0.52, "0 to 1.5 eV": 0.17}, "shares_at_the_fermi_level_percent": {"Am 5f": 58, "Po 6p": 36, "Am 6d": 4, "the rest": 3}, "states_at_the_fermi_level_per_eV_per_atom_of_its_element": {"Am 6d": 0.12, "Am 5f": 1.95, "Po 6p": 0.6}}, "ground_state": {"method": "r²SCAN+rVV10", "program": "our DFT code", "energy_above_hull_meV_per_atom": 12, "magnetic_order": "antiferromagnetic", "kind_of_order_is_decided_in_this_method": false}, "notes_on_the_results": {"notes": ["Within 1.5 eV of the Fermi level the density of states, per eV and atom and averaged over about 0.1 eV, is highest (3.94) at −0.55 eV. It stays above half of that from −0.78 to −0.43 eV. Within 1.5 eV of the Fermi level it is lowest (0.000) at +1.25 eV.", "The remaining notes are on the crystal's structure and ground state.", "The magnetic order is undecided, since the lowest states are too close to rank with confidence."]}, "run_times": {"this_property": ["Our DFT code, r²SCAN+rVV10 single point with density of states (8 atoms, 9×9×9 k-mesh, 16×16×16 k-mesh for the density of states, spin-polarised): 2.8 min on 16 vCPUs (Intel Xeon)."]}}